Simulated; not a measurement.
{"formula": "NiCuAs6", "space_group": "C2/m", "property": "electric field gradients and quadrupole couplings", "method": {"name": "r²SCAN", "program": "our DFT code", "known_error": "In our tests on 74 crystals, 83 quadrupole couplings of various elements lay typically 10% from the measured ones, and within 25% four times in five, though small ones can be far off."}, "notes": ["The gradients are for atoms at rest. Vzz is the tensor's principal value of largest size. A coupling is the size of eQVzz/h, for the isotope's tabulated quadrupole moment Q (Stone, IAEA, INDC(NDS)-0833, 2021). A site's number counts its element's sites in the structure's order.", "The gradient at Ni is less sure than the known error says. In our repeats of gradients over 0.3 × 10²¹ V/m² that passed our other checks, our DFT code's and VASP's sizes differed by over a quarter at 17 of 48 sites of Ni and 12 of 44 of Ir, against 4% of all others."], "caution": "Some of these results are doubtful; see the notes after them.", "structure": {"cell": {"a": 11.89, "b": 8.44, "c": 8.458, "beta": 134.64}, "sites": [["Ni", "4e", 0.25, 0.25, 0], ["Cu", "4f", 0.25, 0.25, 0.5], ["As", "4i", 0.1462, 0, 0.2903], ["As", "4i", 0.1475, 0, 0.9953], ["As", "8j", 0.0065, 0.3516, 0.6535], ["As", "8j", 0.1484, 0.3527, 0.1419]], "relaxed_in": "r²SCAN", "starting_structure": "a calculated one from the Alexandria database"}, "values": {"sites": {"Ni": {"Vzz_1e21_V_per_m2": -0.96, "asymmetry": 0.56, "isotope": "61Ni", "quadrupole_coupling_size_MHz": 3.78, "highest_NQR_line_MHz": 1.99}, "Cu": {"Vzz_1e21_V_per_m2": 0.92, "asymmetry": 0.14, "Vzz_axis": "at 48° to its shortest bond (to As)", "isotope": "63Cu", "quadrupole_coupling_size_MHz": 4.87, "highest_NQR_line_MHz": 2.44}, "As1": {"Vzz_1e21_V_per_m2": 8.8, "asymmetry": 0.8, "isotope": "75As", "quadrupole_coupling_size_MHz": 66.2, "highest_NQR_line_MHz": 36.5}, "As2": {"Vzz_1e21_V_per_m2": -8.52, "asymmetry": 0.94, "isotope": "75As", "quadrupole_coupling_size_MHz": 64.1, "highest_NQR_line_MHz": 36.4}, "As3": {"Vzz_1e21_V_per_m2": 8.49, "asymmetry": 0.94, "isotope": "75As", "quadrupole_coupling_size_MHz": 63.8, "highest_NQR_line_MHz": 36.3}, "As4": {"Vzz_1e21_V_per_m2": 8.45, "asymmetry": 0.93, "isotope": "75As", "quadrupole_coupling_size_MHz": 63.6, "highest_NQR_line_MHz": 36.1}}}, "ground_state": {"method": "r²SCAN", "program": "our DFT code", "energy_above_hull_meV_per_atom": 44, "magnetic_order": "none"}, "notes_on_the_results": {"notes": ["At Cu, a coarser mesh of k-points changes the gradient by 7%.", "Among the atoms of Cu, Vzz lies along 2 different directions.", "By Löwdin's projections, Cu's d orbitals hold 9.62 electrons, and dxy + dx²−y² − (dxz + dyz)/2 − dz² is −0.02, with z along the axis of Vzz. These counts move charge from anions to cations, so they compare only between sites with like neighbours, and to about 0.03 electron. A positive imbalance makes Vzz more positive, but uneven p orbitals, which aren't counted, often outweigh it.", "At Ni, As1, As2, As3 and As4, a coarser mesh of k-points may change the gradient by up to a quarter, or by 0.04 × 10²¹ V/m² where it is small.", "Where the asymmetry is near 1, Vzz's sign and axis say little."]}, "run_times": {"this_property": ["Our DFT code, r²SCAN single point with electric field gradients, 2 runs (16 atoms): 14 s (288 k-points) and 38 s (9×9×9 k-mesh) on 16 vCPUs (AMD EPYC).", "Our DFT code, r²SCAN single point (16 atoms, 288 k-points): 54 s on 16 vCPUs (Intel Xeon).", "Together these used 28 vCPU-minutes."]}}